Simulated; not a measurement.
{"formula": "Hf3Rh2Pd2", "space_group": "C2/m", "property": "Bader charges", "method": {"name": "r²SCAN, with Bader's analysis of the density", "program": "our DFT code", "known_error": "In our tests on over 100 crystals, our DFT code's and VASP's mean charges of an element differed by 0.01 e in the median, and by about 0.3 e at most, in perchlorates, where our DFT code's match a calculation with all the electrons."}, "notes": ["A Bader charge is not an oxidation state: in a salt it's usually smaller, and in an alloy it also counts how the atoms share the space.", "Our own script averages the atoms' charges, and gives any maximum of the density on a bond between two like atoms of a non-metal or metalloid to those atoms.", "Electrons between the atoms, as in an electride, count as an atom's unless the density has a maximum there.", "The values leave out spin–orbit coupling."], "values": {"mean_charges_e": {"Hf": 1.63, "Rh": -1.38, "Pd": -1.08}, "mean_basin_volumes_Å3": {"Hf": 13.3, "Rh": 20.3, "Pd": 19.7}}, "structure": {"cell": {"a": 8.741, "b": 4.091, "c": 6.94, "beta": 104.79}, "sites": [["Hf", "2a", 0, 0, 0], ["Hf", "4i", 0.3927, 0, 0.2889], ["Rh", "4i", 0.304, 0, 0.8756], ["Pd", "4i", 0.1319, 0, 0.4238]], "relaxed_in": "r²SCAN", "starting_structure": "a calculated one from the Alexandria database"}, "ground_state": {"method": "r²SCAN", "program": "our DFT code", "energy_above_hull_meV_per_atom": 93, "magnetic_order": "none"}, "run_times": {"this_property": ["Our DFT code, r²SCAN single point with Bader charges (7 atoms, 720 k-points): 61 s on 4 vCPUs (AMD EPYC)."]}}